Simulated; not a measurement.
{"formula": "ReB4", "space_group": "P6_3/mmc", "property": "the elastic constants, and the bulk, shear and Young's moduli", "method": {"name": "small strains, starting from the crystal as relaxed in vdW-DF-cx", "program": "VASP 6.6.1", "run_in": "vdW-DF-cx", "as_run": ["VASP strained the relaxed crystal, in vdW-DF-cx."], "by_quantity": ["bulk modulus: vdW-DF-cx, Hill's mean"], "in_general": "The cell is strained slightly along each independent direction, its atoms are relaxed, and the elastic constants are read from the stresses, in the ground state's own method and magnetic order. The moduli are Hill's means for a dense polycrystal at 0 K. They say how a perfect crystal gives at first, and nothing of when it yields or breaks. Our DFT code, VASP or ABINIT gives the forces and stresses, and our own scripts fit the constants to them. Outside our DFT code they also relax the atoms, and they correct VASP's stress for its cutoff."}, "notes": ["VASP strained the relaxed crystal, in vdW-DF-cx."], "structure": {"cell": {"a": 2.928, "c": 10.825}, "sites": [["Re", "2c", "1/3", "2/3", 0.25], ["B", "4f", "1/3", "2/3", 0.042], ["B", "4f", "1/3", "2/3", 0.6157]], "relaxed_in": "vdW-DF-cx", "starting_structure": "a guess, made by putting its elements into the structure of WB4 from the Open Quantum Materials Database"}, "values": {"bulk_modulus_in_GPa": 314, "shear_modulus_in_GPa": 224, "Young's_modulus_in_GPa": 543}, "notes_on_the_results": {"notes": ["Elastic constants in GPa (atoms relaxed under strains of about 2%, x along a and y in the plane of a and b): C₁₁ = 572, C₁₂ = 132, C₁₃ = 123, C₃₃ = 1012, C₄₄ = 176.", "A polycrystal, by Hill's mean: bulk modulus 314 GPa, shear modulus 224 GPa, Young's modulus 543 GPa, Poisson's ratio 0.21."]}, "run_times": {"this_calculation": ["The learned potential PET-OMat, finite-difference Hessian to precondition DFT's relaxation, 4 runs (10 atoms): 13 to 14 s each on 4 vCPUs (AMD EPYC), summing to 54 s.", "VASP, vdW-DF-cx relaxation in a fixed cell for the elastic constants, 4 runs (10 atoms, 2,400 k-points): from 3.6 min (3 steps) to 16 min (4 steps) on 16 vCPUs (AMD EPYC), summing to 35 min.", "Together these used 9.4 vCPU-hours."]}}